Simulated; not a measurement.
{"formula": "NaBaPdH3", "space_group": "P6_3/mmc", "property": "point defect", "of": {"defect": "Na vacancy"}, "method": {"name": "r²SCAN supercell at one k-point, searched from several starting structures in PBEsol, corrected for its size, and set against HSE06's band edges", "program": "VASP 6.6.1, with our DFT code for the band edges and the permittivity, and pydefect 0.10.1 for the correction"}, "notes": ["Charges from +3 to −1 were calculated, in a supercell of 72 atoms whose images lie 10.5 Å apart. There, at one mean-value k-point, away from Γ, VASP relaxed 17 defect structures with PBEsol, and then, with r²SCAN, the best at each charge that the defect held. A relaxation stops, often at its first step in the second functional, once it is predicted to gain under 4 meV more in the first or 8 meV in the second, and that gain is counted. One that runs out of steps may have up to 50 meV left. The size correction (after Kumagai and Oba) uses a static permittivity of 12.8 to 17.0 by axis.", "The remaining notes are on the crystal's structure and ground state.", "The gap in r²SCAN is typically 20 to 30% too narrow, by our tests."], "caution": "Some of these results are doubtful; see the notes after them.", "values": {"host_band_gap_eV": 2.34, "stable_charges": [1, 0, -1], "transition_levels": [{"charges": "+1/0", "above_valence_band_eV": 0.61, "below_conduction_band_eV": 1.73}, {"charges": "0/-1", "above_valence_band_eV": 0.69, "below_conduction_band_eV": 1.66}], "formation_energy_with_fermi_level_at_valence_band_top_eV": {"+3": 1.22, "+2": 1.01, "+1": 0.73, "0": 1.34, "-1": 2.03}, "formation_energy_with_fermi_level_in_mid_gap_eV": 0.85, "growth_for_these_energies": {"chemical_potentials_from_elements_at_0_K_eV": {"Na": -0.04}, "in_equilibrium_with": ["solid Ba₂PdH₄ from the Materials Project", "solid BaPd₂ from the Materials Project", "solid NaH from the Materials Project"]}, "unpaired_electrons": {"+1": 0, "0": 1, "-1": 0}, "capture_of_a_carrier": {"charge_before": 0, "captures": "electron", "zero_phonon_line_eV": 1.66, "relaxation_energy_eV": 0.52, "mean_phonon_energy_meV": 65, "huang_rhys_factor": null, "classical_barrier_to_nonradiative_capture_eV": 0.63, "emission_peak_if_radiative_eV": 1.14, "emission_width_at_300_K_eV": 0.47}}, "structure": {"cell": {"a": 6.066, "c": 6.055}, "sites": [["Na", "2a", 0, 0, 0], ["Ba", "2c", "1/3", "2/3", 0.25], ["Pd", "2d", "1/3", "2/3", 0.75], ["H", "6h", 0.8312, 0.6624, 0.25]], "relaxed_in": "r²SCAN", "starting_structure": "a calculated one from the Materials Project"}, "ground_state": {"method": "r²SCAN", "program": "our DFT code", "energy_above_hull_meV_per_atom": 0, "magnetic_order": "none"}, "notes_on_the_results": {"notes": ["Aligned by the mean electrostatic potential, HSE06's valence-band top lies 0.44 eV below r²SCAN's, and its conduction-band bottom 0.12 eV above r²SCAN's, whose gap is 1.78 eV with the supercell's settings. Unless it is said below, a deep level stays put while those edges move, so its depth changes by that edge's shift.", "At a charge of +1, one H atom nearby moves 1.0 Å away from the site, and then has 1 Pd at 1.68 Å, while one other H atom moves 1.0 Å away from the site. At a charge of 0, with one unpaired electron and 62% of the atoms' spin on two Pd, its 6 nearest H (at first 2.33 Å away) move by up to 0.5 Å outwards. At a charge of −1, its 6 nearest H (at first 2.33 Å away) move about 0.1 Å outwards.", "By these energies the crystal can't form from H₂ at 1000 K and 1 bar (−0.71 eV for H), so the growth that needs the least of that gas is taken, whether or not it is the best.", "At a charge of 0 the defect can capture an electron from the conduction-band bottom, which frees 1.66 eV. The atoms then move, by 5.0 amu^½ Å in mass-weighted distance, and give 0.52 eV to phonons, so the emission peaks at 1.14 eV. Of that relaxation, 0.19 eV is the correction for the cell's size, mostly for the ions' polarisation beyond it. The motion and its forces are only those within the cell. By the forces that set off that motion, the phonons' mean energy is 65 meV, and so the Huang–Rhys factor is 7.9. That makes the band 0.43 eV wide at half its height in the cold, and 0.47 eV at 300 K. The two states' parabolas cross 0.63 eV up, which is the classical barrier to capture without light. Any error in HSE06's gap passes into these energies. Stiff modes rule the phonons' mean energy, and far softer ones the atoms' motion, so that Huang–Rhys factor can't be trusted. In our tests in GaN, this method's emission peaks were 0.15 to 0.9 eV too low.", "With the Fermi level less than 0.32 eV below the conduction-band bottom its energy is below zero, so it would form until it had pushed the Fermi level back.", "At a charge of +3 and +2, where it isn't stable, the last carriers may be the band's own, which only so small a cell holds near the defect. The charge 0 is stable by only 0.04 eV, which is within this method's error, so it may not be stable at all. Only the nearest neighbours are listed, so longer bonds may be left out."], "on_the_method": {"known_error": "This sort of defect wasn't checked systematically, but donors' levels deeper than 0.1 eV were 0.4 eV from measured ones on average, and anion vacancies' 0.6 eV; formation energies were 0.5 eV off for Schottky and Frenkel pairs, nearly all in halides, and a like calculation of neutral oxygen vacancies was 0.8 eV off."}}, "run_times": {"this_property": ["Our DFT code, r²SCAN single point (12 atoms, 4×4×4 k-mesh): 6 s on 4 vCPUs (AMD EPYC).", "Our DFT code, HSE06 single point with band energies (12 atoms, 4×4×4 k-mesh, bands at 4 k-points): 49 s on 16 vCPUs (AMD EPYC).", "Our DFT code, r²SCAN single point with band energies (12 atoms, 5×5×5 k-mesh, bands at 4 k-points): 8 s on 4 vCPUs (AMD EPYC).", "Our DFT code, r²SCAN DFPT Γ-point phonons, permittivity and Born charges with their ground state (12 atoms, 5×5×5 k-mesh, further k-points of its own for the field's response): 33 s on 16 vCPUs (AMD EPYC).", "Our DFT code, r²SCAN DFPT Γ-point phonons with their ground state (12 atoms, 7×7×7 k-mesh): 29 s on 16 vCPUs (AMD EPYC).", "pydefect, finite-size charge corrections, 27 runs: 2 to 5 s each on 4 vCPUs, summing to 85 s.", "Its runs, timed or not, include those on the perfect crystal, and any on an element, but not those behind its hull of competing phases."]}}